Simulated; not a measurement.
{"formula": "C10H9FN2O4", "space_group": "P-1", "property": "band gap", "method": {"name": "HSE06, without phonons or spin–orbit coupling, but for the values that name the coupling", "program": "dft", "known_error": ""}, "notes": ["HSE06's band edges were sought on its k-mesh, at points where the ground state's bands lie at or near their edges, and where its own levels pointed to a narrower gap. So a place that symmetry doesn't fix is usually taken from those bands, and is only rough.", "Coordinates of k are in the reciprocal axes of the conventional cell."], "values": {"band_gap_eV": 3.34, "gap_type": "direct", "valence_top_at": "near k = (0.25, 0.33, 0.25)", "conduction_bottom_at": "near k = (0.25, 0.33, 0.25)", "least_direct_gap_eV": 3.34, "band_gap_with_spin_orbit_eV": 3.34}, "structure": {"cell": {"a": 6.577, "b": 7.153, "c": 10.717, "alpha": 72.59, "beta": 75.41, "gamma": 74.69}, "sites": [["C", "2i", 0.0033, 0.2428, 0.4372], ["C", "2i", 0.0028, 0.2735, 0.6554], ["C", "2i", 0.033, 0.7662, 0.7834], ["C", "2i", 0.093, 0.2196, 0.0797], ["C", "2i", 0.1144, 0.2329, 0.5361], ["C", "2i", 0.2213, 0.6799, 0.316], ["C", "2i", 0.2229, 0.7167, 0.5325], ["C", "2i", 0.3272, 0.1647, 0.273], ["C", "2i", 0.3306, 0.6812, 0.4112], ["C", "2i", 0.4179, 0.1011, 0.1444], ["H", "2i", 0.0106, 0.8046, 0.9765], ["H", "2i", 0.1317, 0.8794, 0.7429], ["H", "2i", 0.1405, 0.6195, 0.7917], ["H", "2i", 0.1522, 0.3567, 0.0252], ["H", "2i", 0.287, 0.1932, 0.521], ["H", "2i", 0.3166, 0.716, 0.6021], ["H", "2i", 0.4559, 0.0318, 0.8354], ["H", "2i", 0.4932, 0.2219, 0.0739], ["H", "2i", 0.5041, 0.6507, 0.3879], ["O", "2i", 0.2498, 0.5953, 0.1208], ["O", "2i", 0.2696, 0.0545, 0.0898], ["O", "2i", 0.4537, 0.1735, 0.3365], ["O", "2i", 0.462, 0.3767, 0.8294], ["N", "2i", 0.1065, 0.2101, 0.312], ["N", "2i", 0.3434, 0.6306, 0.1943], ["F", "2i", 0.119, 0.2614, 0.7445]], "relaxed_in": "r²SCAN+rVV10", "starting_structure": "a measured one from the Crystallography Open Database"}, "ground_state": {"method": "r²SCAN+rVV10", "program": "dft", "energy_above_hull_meV_per_atom": 400, "band_gap_eV": 2.35, "magnetic_order": "none"}, "notes_on_the_results": {"notes": ["The valence bands are as high at the zone-boundary point k = (0.5, 0.5, 0.5), to within 0.01 eV.", "The conduction bands are as low at the zone-boundary point k = (0.5, 0, 0.5), to within 0.01 eV.", "Spin–orbit coupling doesn't change the gap in r²SCAN on this structure, and so is taken not to change HSE06's.", "The remaining notes are on the crystal's structure and ground state.", "Its volume ends 5% smaller than in the measured structure from which it began. The calculation leaves out thermal and zero-point expansion."]}, "run_times": {"this_property": ["HSE06 single point with band energies (52 atoms, 24 k-points, bands at 4 k-points): 28 s on 32 vCPUs (AMD EPYC).", "r²SCAN single point, 2 runs (52 atoms): 7 s (24 k-points) and 17 s (90 k-points) on 16 vCPUs (AMD EPYC).", "r²SCAN single point with band energies, 3 runs (52 atoms, 24 k-points): from 7 s (bands at 15 k-points) to 26 s (bands at 118 k-points) on 16 vCPUs, summing to 42 s.", "r²SCAN+SOC single point with band energies (52 atoms, 24 k-points, with a search for the band edges over many further k-points): 20 s on 16 vCPUs (AMD EPYC).", "Together these used 38 vCPU-minutes.", "Of these, the runs added for a study of the band edges with spin–orbit coupling (methods run: r²SCAN, r²SCAN+SOC) used 23 vCPU-minutes.", "A calculation may also rest on runs that weren't added for it."]}}